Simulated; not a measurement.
{"formula": "Mg2HfZr9", "space_group": "P4/mmm", "property": "plasma frequency and Fermi velocity", "method": {"name": "r²SCAN", "program": "The DFT code and BoltzTraP2 26.3.1", "known_error": "In our tests on 28 metals, its plasma frequencies missed the measured ones by 13% in the median and were mostly too high, most of all in the magnets Fe and FeSn, at 1.7 and 2.6 times the measured."}, "notes": ["BoltzTraP2 interpolated the bands from 528 irreducible k-points. The sums over the Fermi surface are at 300 K, without spin–orbit coupling. The plasma frequency is Drude's, unscreened. All electrons are taken to have one mean free path λ, which isn't calculated. Correlations that make electrons heavier are left out."], "structure": {"cell": {"a": 4.508, "c": 13.435}, "sites": [["Mg", "2g", 0, 0, 0.3343], ["Hf", "1a", 0, 0, 0], ["Zr", "1c", 0.5, 0.5, 0], ["Zr", "2e", 0, 0.5, 0.5], ["Zr", "2h", 0.5, 0.5, 0.3378], ["Zr", "4i", 0, 0.5, 0.1655]], "relaxed_in": "r²SCAN", "starting_structure": "a calculated one from the Alexandria database"}, "values": {"plasma_frequency_eV": 2.7, "rms_fermi_velocity_1e5_m_per_s": 2.37, "resistivity_times_mean_free_path_1e-16_ohm_m2": 17.5, "lowest_plasma_frequency_eV": 2.13, "highest_plasma_frequency_eV": 2.95, "resistivity_times_mean_free_path_along_best_axis_1e-16_ohm_m2": 14.4, "resistivity_times_mean_free_path_along_worst_axis_1e-16_ohm_m2": 31.5}, "ground_state": {"method": "r²SCAN", "program": "dft", "energy_above_hull_meV_per_atom": 58, "magnetic_order": "none"}, "notes_on_the_results": {"notes": ["The plasma frequency is 2.95 eV in the ab plane and 2.13 along c, with a root mean square of 2.70. On their own k-mesh, these sums have 1.13 states per eV and atom at the Fermi level.", "The resistivity times λ is 14.4 × 10⁻¹⁶ Ω m² in the ab plane and 31.5 along c, with a harmonic mean of 17.5."]}, "run_times": {"this_property": ["r²SCAN single point with band energies (12 atoms, 144 k-points, bands at 42 k-points): 22 s on 4 vCPUs (AMD EPYC).", "r²SCAN single point with band energies, 6 runs (12 atoms, 144 k-points): from 8 s (bands at 90 k-points) to 33 s (bands at 320 k-points) on 16 vCPUs (AMD EPYC), summing to 2.4 min.", "BoltzTraP2, band interpolation and Boltzmann transport, 4 runs (12 atoms): from 2 s (13 bands, 42 irreducible k-points) to 4 s (14 bands, 528 irreducible k-points) on 4 vCPUs (Intel Xeon), summing to 12 s.", "Together these used 40 vCPU-minutes."]}}